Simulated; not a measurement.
{"formula": "Ba5Ag2Sn", "space_group": "I4/mcm", "property": "relaxed structure and formation energy", "method": {"name": "r²SCAN", "program": "dft", "known_error": "On alloys and other crystals with few anions or none in our tests, it missed measured formation enthalpies by 0.05 eV per atom and volumes by 1.5% on average. Its competing phases and elements may have used any of our builds. Put on one zero, their energies agreed within 0.13 meV per atom in nine of ten, but about one magnetic run in fifty ended in another state."}, "notes": ["A learned potential took the relaxation's first steps, and DFT finished it. No distortion of lower symmetry was looked for, except any that an order of spins or orbitals brings, so the crystal may be unstable against one.", "In our tests the cohesive energies of 22 transition metals missed by 0.4 eV per atom on average, and a compound carries its elements' errors in proportion.", "The states at the Fermi level are averaged over about 0.1 eV.", "A label such as Ba1 counts that element's sites, in the structure's order.", "r²SCAN puts grey tin, the reference for Sn, about 0.1 eV per atom too far below white tin, the metal (against the real difference in Mehl et al., arXiv:2010.07168). So a metal's formation energy can be about 0.1 eV too high for each Sn atom, as our fit to measured intermetallics also finds, with a wide scatter. That changes its energy above the hull only where elemental Sn is a competing phase."], "values": {"formation_energy_eV_per_atom": null, "cohesive_energy_eV_per_atom": 2.79, "band_gap_eV": 0.0, "states_at_fermi_level_per_eV_per_atom": 0.7, "unenhanced_sommerfeld_coefficient_mJ_per_K2_per_mol_of_atoms": 1.65, "density_g_per_cm3": 5.14, "volume_Å3_per_atom": 41.23, "magnetic_order": "ferrimagnetic", "kind_of_order_is_decided_in_this_method": false, "net_moment_μB_per_formula_unit": 0.3, "dimensions_of_bonding": 3, "is_polar": false, "nearest_neighbours_Å": {"Ag–Ag": 2.88, "Ba–Ag": 3.53, "Ba–Sn": 3.75}, "neighbours": {"Ba1": "4 Ag at 3.65 Å, 2 Sn at 4.03 Å and 8 Ba at 4.08 Å", "Ba2": "3 Ag (2 at 3.53 and 1 at 3.60 Å), 2 Sn at 3.75 Å and 4 Ba (1 at 3.91, 2 at 4.08 and 1 at 4.44 Å)", "Ag": "1 Ag at 2.88 Å and 8 Ba (4 at 3.53, 2 at 3.60 and 2 at 3.65 Å)", "Sn": "10 Ba (8 at 3.75 and 2 at 4.03 Å)"}, "energy_above_hull_meV_per_atom": null}, "structure": {"cell": {"a": 9.047, "c": 16.121}, "sites": [["Ba", "4c", 0, 0, 0], ["Ba", "16l", 0.1733, 0.6733, 0.145], ["Ag", "8h", 0.3873, 0.8873, 0], ["Sn", "4a", 0, 0, 0.25]], "relaxed_in": "r²SCAN", "before_relaxation": {"source": "a calculated one from the Alexandria database", "space_group": "I4/mcm", "cell": {"a": 9.107, "c": 16.155}, "sites": [["Ba", "4c", 0, 0, 0], ["Ba", "16l", 0.1718, 0.6718, 0.1444], ["Ag", "8h", 0.3839, 0.8839, 0], ["Sn", "4a", 0, 0, 0.25]]}}, "notes_on_the_results": {"notes": ["The energy above the hull has no value, since the competing phases weren't searched for spins that no one atom holds, which could lower them too. Nor were the elements, so the formation energy, which such spins could change by much of its size, has no value either.", "The magnetic order is undecided, since the lowest states are too close to rank with confidence. The spin density's absolute value adds up to 0.79 μB per formula unit, and the moments within atomic spheres, without their signs, to 0.12. Before it's relaxed, this state lies 5.5 meV per atom below the one without spin, and 5.4 on a finer k-mesh. DFT often gives a metal weak moments that the real one lacks, so this one's may not be real.", "The lowest antiferromagnetic state lies 0.5 meV per atom above this one, with the full k-points and before either is relaxed.", "Its bands and formation energy have no values with spin–orbit coupling, since the further runs for that didn't find the crystal's magnetic state again. Those runs have no gap, with the coupling or without it."]}, "run_times": {"relaxation_and_ground_state": ["The learned potential PET-MAD, first guess at the structure, which DFT may not use (16 atoms): 12 s on 4 vCPUs (Intel Xeon).", "r²SCAN single point, 2 runs (16 atoms): 16 s (75 k-points, light settings) and 29 s (16 k-points, spin-polarised) on 4 vCPUs (AMD EPYC).", "r²SCAN single point (16 atoms, 75 k-points, spin-polarised, light settings): 13 s on 16 vCPUs (Intel Xeon).", "r²SCAN relaxation, 2 runs (16 atoms): 16 s (147 k-points, 2 steps) and 24 s (75 k-points, 6 steps) on 16 vCPUs (AMD EPYC).", "r²SCAN single point, 18 runs: from 34 s (16 atoms, 4×4×4 k-mesh, light settings) to 13 min (32 atoms, 64 k-points, spin-polarised) on 4 vCPUs (Intel Xeon), summing to 80 min.", "r²SCAN single point (32 atoms, 64 k-points, spin-polarised): 2.0 min on 16 vCPUs (Intel Xeon).", "r²SCAN relaxation (16 atoms, 128 k-points, spin-polarised, 4 steps): 4.6 min on 4 vCPUs (Intel Xeon).", "r²SCAN single point with band energies (16 atoms, 128 k-points, bands at 61 k-points, spin-polarised): 7.3 min on 4 vCPUs (Intel Xeon).", "r²SCAN single point with density of states (16 atoms, 32 k-points, 256-point k-mesh for the density of states, spin-polarised): 2.7 min on 4 vCPUs (Intel Xeon).", "r²SCAN+SOC single point with density of states (16 atoms, 32 k-points, 256-point k-mesh for the density of states): 44 min on 4 vCPUs (Intel Xeon).", "Together these used 10 vCPU-hours."]}}